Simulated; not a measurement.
{"formula": "Gd2CuPo2O6(SO4)2", "space_group": "P-1", "property": "relaxed structure and formation energy", "method": {"name": "r²SCAN+U (U = 3 eV on Cu)", "program": "our DFT code", "known_error": "On oxides, oxysalts and halides of mono- and divalent Cu in our tests, each left out of the fit of its elements' energies, it missed measured formation enthalpies by 0.02 eV per atom on average."}, "notes": ["DFT took every step of the relaxation. No distortion of lower symmetry was looked for, except any that an order of spins or orbitals brings, so the crystal may be unstable against one.", "The values with spin–orbit coupling rest on a further run, with no atom moved and the spins started along c. All the others leave it out. In our tests on six compounds, our DFT code and VASP differed by 0.01 eV per atom on average in the coupling's effect on the formation energy.", "The hull is built from a list of measured and predicted phases of these elements, in the same method. Most of those were relaxed by a learned potential and then loosely by DFT, which in a few left the potential's cell as it was.", "The energies of the metals with a U, and of O₂, F₂ and Cl₂, each have a shift that is fitted to measured formation enthalpies.", "The density takes Po's mass number as 209.", "A label such as O1 counts that element's sites, in the structure's order.", "Our list of phases has no other structure of this formula, so none was compared.", "Nearly all the compounds of Po from which the hull is built are copies of like elements' compounds, so a missing competing phase is likelier than usual.", "Polonium has no stable isotope, so this crystal is radioactive.", "Its gap is called direct or indirect in the zone of the magnetic cell, which is twice as large as the crystal's primitive cell and folds its bands.", "In our tests on ten oxides and oxychlorides of divalent Cu, the gap in r²SCAN with a U missed measured ones by 0.4 eV on average, and was from 1.0 too narrow to 0.4 too wide.", "r²SCAN+U can choose the wrong magnetic order, or give one to a crystal that really has none."], "caution": "Some of these results are doubtful; see the notes after them.", "structure": {"cell": {"a": 5.254, "b": 7.961, "c": 8.186, "alpha": 60.75, "beta": 73.92, "gamma": 84.12}, "sites": [["Gd", "2i", 0.0551, 0.2544, 0.5233], ["Cu", "1a", 0, 0, 0], ["Po", "2i", 0.5133, 0.7316, 0.1323], ["S", "2i", 0.2715, 0.7438, 0.7546], ["O", "2i", 0.1794, 0.5788, 0.7453], ["O", "2i", 0.1515, 0.7346, 0.9436], ["O", "2i", 0.1845, 0.9167, 0.5975], ["O", "2i", 0.2599, 0.9418, 0.148], ["O", "2i", 0.2503, 0.5579, 0.3828], ["O", "2i", 0.2553, 0.1852, 0.7594], ["O", "2i", 0.4377, 0.2587, 0.2771]], "relaxed_in": "r²SCAN+U (U = 3 eV on Cu)", "before_relaxation": {"source": "a guess, made by putting other elements into another crystal's structure, with its cell estimated from like compounds, by learned potentials and a fit to DFT's volumes", "space_group": "P-1", "cell": {"a": 5.21, "b": 7.972, "c": 8.224, "alpha": 62.04, "beta": 74.22, "gamma": 85.35}, "sites": [["Gd", "2i", 0.0704, 0.249, 0.5226], ["Cu", "1a", 0, 0, 0], ["Po", "2i", 0.4891, 0.7295, 0.1508], ["S", "2i", 0.253, 0.7483, 0.7498], ["O", "2i", 0.1376, 0.5894, 0.742], ["O", "2i", 0.1448, 0.7492, 0.9318], ["O", "2i", 0.1777, 0.9221, 0.5933], ["O", "2i", 0.2519, 0.9257, 0.1539], ["O", "2i", 0.2582, 0.5609, 0.3864], ["O", "2i", 0.2749, 0.1856, 0.7612], ["O", "2i", 0.4553, 0.2613, 0.2894]]}}, "values": {"formation_energy_eV_per_atom": -2.041, "energy_above_hull_meV_per_atom": 0, "band_gap_eV": 2.6, "gap_is_direct": false, "least_direct_gap_eV": 2.64, "density_g_per_cm3": 6.28, "volume_Å3_per_atom": 13.66, "magnetic_order": "antiferromagnetic", "kind_of_order_is_decided_in_this_method": true, "net_moment_μB_per_formula_unit": 0.0, "formation_energy_with_spin_orbit_eV_per_atom": -1.985, "band_gap_with_spin_orbit_eV": 2.56, "dimensions_of_bonding": 3, "is_polar": false, "nearest_neighbours_Å": {"S–O": 1.47, "Cu–O": 1.95, "Po–O": 2.01, "Gd–O": 2.26}, "neighbours": {"Gd": "8 O at 2.26 to 2.60 Å", "Cu": "6 O (2 at 1.95, 2 at 1.99 and 2 at 2.39 Å) [CuO₆ octahedron, uneven bonds]", "Po": "6 O (3 at 2.01 to 2.06 and 3 at 2.60 to 2.75 Å) [2 more O at 3.25 to 3.28 Å]", "S": "4 O (1 at 1.47, 1 at 1.48 and 2 at 1.49 Å)", "O1": "1 S at 1.49 Å, 1 Gd at 2.54 Å and 1 Po at 2.72 Å", "O2": "1 S at 1.47 Å, 1 Cu at 2.39 Å (S–O–Cu 127°) and 1 Po at 2.75 Å", "O3": "1 S at 1.49 Å and 2 Gd at 2.51 and 2.60 Å", "O4": "1 Cu at 1.95 Å, 2 Po at 2.06 and 2.60 Å and 1 Gd at 2.52 Å", "O5": "1 Po at 2.02 Å and 2 Gd at 2.31 Å", "O6": "1 Cu at 1.99 Å, 1 Po at 2.01 Å (Cu–O–Po 102°) and 1 Gd at 2.26 Å", "O7": "1 S at 1.48 Å and 1 Gd at 2.41 Å"}, "shortest_distances_of_other_pairs_Å": {"Cu–Po": 3.1, "Gd–Cu": 3.34, "Gd–Po": 3.53, "Po–Po": 3.74, "Gd–Gd": 3.74}, "lowest_mixture_of_other_formulas": [{"formula": "Gd2(SO4)3", "space_group": "C2/c", "share_of_atoms": 0.405, "formation_energy_eV_per_atom": -2.393, "structure_is_by_analogy": true}, {"formula": "PoO2", "space_group": "Pbca", "share_of_atoms": 0.286, "formation_energy_eV_per_atom": -1.189, "structure_is_by_analogy": true}, {"formula": "Gd2O2(SO4)", "space_group": "C2/c", "share_of_atoms": 0.214, "formation_energy_eV_per_atom": -3.002, "structure_is_by_analogy": true}, {"formula": "CuO", "space_group": "C2/c", "share_of_atoms": 0.095, "formation_energy_eV_per_atom": -0.813, "structure_is_from": "the Materials Project"}], "energy_above_that_mixture_meV_per_atom": -12}, "notes_on_the_results": {"notes": ["Through its 8 O, Gd shares edges with 2 Gd, 1 Cu, 1 Po and 1 S, and corners with 4 Po and 2 S. Through its 6 O, Cu shares edges with 2 Gd and 4 Po, and corners with 2 S. Through its 6 O, Po shares edges with 1 Gd, 2 Cu and 1 Po, and corners with 4 Gd and 2 S. Through its 4 O, S shares an edge with 1 Gd, and corners with 2 Gd, 1 Cu and 2 Po.", "The formation energy is relative to ferromagnetic hcp Gd, Cu's fitted energy, simple cubic Po, orthorhombic S₈ and O₂'s fitted energy.", "The PoO₂ in the mixture lies 73 meV per atom below a measured form, which is in space group Fm-3m (COD 1534201).", "Occupations of the d shells' natural orbitals, out of 1 for each spin, with U = 3 eV on Cu: Cu, majority 1.00 × 3, 0.99 × 2 and minority 1.00 × 3, 0.99, 0.34.", "The electrons with a U may settle in several states, and this is the lowest that a search found in this cell."]}, "run_times": {"relaxation_and_ground_state": ["Our DFT code, r²SCAN+U single point, 31 runs (spin-polarised): from 15 s (21 atoms, 36 k-points, light settings) to 3.7 min (42 atoms, 80 k-points) on 16 vCPUs, summing to 29 min.", "Our DFT code, r²SCAN+U search for the lowest filling of the orbitals (21 atoms, 12 k-points, spin-polarised, light settings): 82 s on 4 vCPUs (Intel Xeon).", "Our DFT code, r²SCAN+U search for the lowest filling of the orbitals (42 atoms, 8 k-points, spin-polarised, light settings): 76 s on 16 vCPUs (Intel Xeon).", "Our DFT code, r²SCAN+U relaxation (21 atoms, 45 k-points, spin-polarised, 16 steps): 5.8 min on 16 vCPUs (Intel Xeon).", "Our DFT code, r²SCAN+U single point with band energies, 3 runs (42 atoms, spin-polarised): from 54 s (18 k-points, bands at 12 k-points) to 6.4 min (80 k-points, bands at 62 k-points) on 16 vCPUs (Intel Xeon), summing to 13 min.", "Our DFT code, r²SCAN+U+SOC single point with band energies (42 atoms, 18 k-points, bands at 12 k-points): 23 min on 16 vCPUs (Intel Xeon).", "Together these used 19 vCPU-hours."]}}